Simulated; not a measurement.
{"film": "hydrogenated amorphous silicon carbonitride (SiCN:H) with 21% H", "gas": "HF", "bond": "Si–C", "reaction": "Si–C + HF → Si–F + H–C", "method": "Plane-wave PAW DFT in VASP 6.6.1, at Γ, in fixed periodic cells with one molecule and no spin. The learned potential PET-MAD, with D3(BJ), proposed paths from each bond's roomiest sides, chose the bonds that DFT repeats, and chose the optimiser's steps. r²SCAN+rVV10 converged every minimum and saddle on its own forces at 400 eV, and relaxed down both sides of each saddle. Vibrations, and the energies that an outcome or a doubt quotes, are also at those settings. The other energies are single points at those structures, at 600 eV and with harder PAW datasets for most non-metals, in r²SCAN+rVV10, r²SCAN, rev-vdW-DF2 and PBE0-D3(BJ), of which the last three may prefer other structures. The top and the products were also tried as a triplet and with opposed spins, in r²SCAN+rVV10.", "cells": "The film is modelled by 5 periodic cells, with no surface, which were chosen from 12 for a low energy and a wide gap. Each was built from chosen groups, with no dangling bond, by Wooten, Winer and Weaire's bond switching on our own rough springs, at a chosen 2.35 g/cm³, so its chemistry is assumed, and a deposited film has more defects. The learned potential PET-MAD-S 1.6 then relaxed each, with or without a brief anneal, and kept whichever of 60 or more local disturbances lowered it, and r²SCAN+rVV10 relaxed it to zero stress. Relaxing them broke a few bonds in four of the five, so their gaps and their easiest reactions may be those of defects. This record uses 3 of them, with their atoms relaxed again in VASP.", "atoms_in_a_cell": {"Si": 46, "N": 32, "C": 26, "H": 28}, "check_against_measurements": "These reactions missed our check against the literature, which is thin, and covers only H₂O and H₂ at Si–O, Ge–O, Si–Si and Si–N. With zero-point energies, r²SCAN+rVV10's lowest energies of reaction were 0.5 to 1.6 eV under four measured enthalpies, in silica, a sodium silicate and amorphous silicon, with one sign right. That mean error of 1.1 eV, or 530% of their size, misses both our first mark of 35% and the looser 0.3 eV that replaced it. Looking afterwards, we found each measured value between our lowest and typical ones, so these quickly made cells' most strained bonds are probably weaker than those that such measurements see. Only two of three measured orders were right, as H₂ came out harder to free from silicon than from its nitride. Two barriers met their mark of 25% on average, which says little: H₂'s release from silicon was 36% too high, and SiO₂'s typical barrier for H₂O matched a value that a model only extrapolates from the growth of cracks.", "known_errors": "In 14 such reactions of small molecules, all four functionals put the top too low against CCSD(T), by 0.16 to 0.23 eV on average (12 to 18%). So their agreement doesn't bound the error, and a rate may be 10³ to 10⁴ times too high at 25 °C, though tunnelling would raise the true one. Their energies of reaction were 0.03 to 0.05 eV off (4 to 8%). At 26 bonds in films, none of them a sulphide or selenide, our second DFT code agreed in r²SCAN+rVV10 to about 0.01 eV (1 to 2%). So did a 2×2×2 mesh, but for In₂O₃ and silicon's Si–Si, where it was 0.05 to 0.08 eV higher (3 to 13%). The search can miss the molecule's lowest pose near a bond, which leaves a barrier too low. The rest is by the learned potential. In a cell twice as wide, tops moved by 0.05 eV on average (3%) and products by 0.08 eV (13%), mostly down. The choice of random bonds leaves a typical value unsure by about 0.2 eV (11% of a top, and 27% of an energy of reaction), and a lowest value depends on these cells' few most strained bonds. In eight cases of silicon's compounds with no metal, a search with twice the effort moved no lowest or median top or energy of reaction by over 0.07 eV (7% of their mean size).", "definitions": "The molecule H–Y splits across one of the film's bonds M–X, to give M–Y and X–H. Here M is Si, X is C, and Y is the molecule's F. Energies over the free gas include the strain of making room in a cell of fixed volume, which a surface would spare, and which can outweigh the bonds' own energies in a dense film or for a large molecule. The molecule reacts alone, inside the film. A second molecule, a surface, a charge or a radical can lower the barrier greatly. Other reactions, as where H goes to an atom that isn't bonded to M, weren't searched, and may be easier or end lower. These products too may lie lower once they have moved further apart. The top is the path's highest saddle, and the barrier counts from the lowest minimum found before it, which is usually the intact molecule near the bond or bound to M. Its way through the film to that minimum isn't included, and may be the slower step. The potential also proposed other forms of the molecule and of the products near the path's two ends, and the ways between those and the path weren't followed. The energy of reaction is that of the products' lowest form found. Where the film relaxed lower once the gas was taken away, energies count from that. Rates are for one bond, by harmonic transition-state theory, with no tunnelling or back reaction. Only the molecule, M, X and X's own H vibrate, none more softly than 60 cm⁻¹. A prefactor goes with the barrier as given, and so holds the zero-point term. The rate at 1 bar is the rate once there times the chance that a molecule is there, in equilibrium with an ideal gas, and free energies have each gas at 1 bar. The film needn't last at these temperatures.", "search": "The cells have 264 such bonds. The potential searched 24 at random, and 24 more whose tops or products were their cell's lowest in a quicker look at the rest. At the random ones it found a saddle at 9, products that didn't last at 6, other bonds reacting too or instead at 4, the molecule splitting at another bond first at 2, no path at 2 and the molecule falling apart once it was put there at 1. Those counts aren't DFT's.", "summary_eV": {"the lowest top over the free gas": {"r²SCAN+rVV10": 0.16, "r²SCAN": 0.34, "rev-vdW-DF2": 0.27, "PBE0-D3(BJ)": 0.3}, "the barrier at the bond with the lowest top": {"r²SCAN+rVV10": 0.36, "r²SCAN": 0.35, "rev-vdW-DF2": 0.36, "PBE0-D3(BJ)": 0.39}, "the lowest energy of reaction": {"r²SCAN+rVV10": -2.38, "r²SCAN": -2.21, "rev-vdW-DF2": -2.1, "PBE0-D3(BJ)": -2.17}, "a typical top over the free gas": {"r²SCAN+rVV10": 0.98, "r²SCAN": 1.15, "rev-vdW-DF2": 1.05, "PBE0-D3(BJ)": 1.13, "note": "It's over 3 bonds. The potential found a path of this reaction's own at only 10 of 24 random bonds."}, "a typical energy of reaction": {"r²SCAN+rVV10": 0.06, "r²SCAN": 0.22, "rev-vdW-DF2": 0.29, "PBE0-D3(BJ)": 0.16, "note": "It's over 3 bonds. The potential found a path of this reaction's own at only 10 of 24 random bonds."}}, "methods_agree_on": {"the sign of the lowest energy of reaction": true, "the sign of a typical energy of reaction": true, "the order of the bonds' tops": true, "the order of their energies of reaction": true}, "bonds": [{"cell": 1, "atoms_M_and_X": [23, 79], "chosen_for": "a low top", "outcome": "The path has one saddle. The barrier counts from another minimum of the molecule's, which lies 0.07 eV under the path's start.", "over_the_free_gas_and_the_bare_film_eV": {"before the top": {"r²SCAN+rVV10": -0.79, "r²SCAN": -0.6, "rev-vdW-DF2": -0.72, "PBE0-D3(BJ)": -0.65}, "top": {"r²SCAN+rVV10": 0.17, "r²SCAN": 0.34, "rev-vdW-DF2": 0.25, "PBE0-D3(BJ)": 0.34}, "products": {"r²SCAN+rVV10": -0.95, "r²SCAN": -0.83, "rev-vdW-DF2": -0.6, "PBE0-D3(BJ)": -1.01}}, "barrier_eV": {"r²SCAN+rVV10": 0.96, "r²SCAN": 0.94, "rev-vdW-DF2": 0.97, "PBE0-D3(BJ)": 0.99}, "r²SCAN+rVV10": {"zero-point_energies_to_add_eV": {"before the top": 0.06, "top": -0.03, "products": 0.14}, "top's_imaginary_wavenumber_with_the_rest_of_the_film_held_per_cm": 243, "bare_film": {"M's_neighbours_Å": "N 1.88, C 1.90, C 1.94, C 1.96", "X's_neighbours_Å": "Si 1.93, Si 1.96, Si 1.96, Si 1.98", "angles_at_X_from_M_degrees": [85, 110, 132], "distances_Å": {"M–X": 1.96}, "Bader_charges": {"M": 2.73, "X": -2.64}, "gap_at_Γ_eV": {"r²SCAN+rVV10": 3.15, "PBE0-D3(BJ)": 4.64}}, "before the top": {"distances_Å": {"M–X": 1.96, "M–Y": 4.09, "Y–H": 1.0, "X–H": 4.53}, "Bader_charges": {"M": 2.73, "X": -2.64, "Y": -0.81, "H": 0.71}, "Y's_neighbours_Å": "H 1.00", "gap_at_Γ_eV": {"r²SCAN+rVV10": 3.12, "PBE0-D3(BJ)": 4.61}}, "top": {"distances_Å": {"M–X": 2.17, "M–Y": 2.26, "Y–H": 1.37, "X–H": 1.23}, "Bader_charges": {"M": 2.77, "X": -2.4, "Y": -0.8, "H": 0.34}, "gap_at_Γ_eV": {"r²SCAN+rVV10": 3.24, "PBE0-D3(BJ)": 4.75}}, "products": {"distances_Å": {"M–X": 3.1, "M–Y": 1.67, "Y–H": 1.68, "X–H": 1.08}, "Bader_charges": {"M": 2.9, "X": -2.15, "Y": -0.87, "H": 0.07}, "Y's_neighbours_Å": "Si 1.67", "gap_at_Γ_eV": {"r²SCAN+rVV10": 3.05, "PBE0-D3(BJ)": 4.56}}, "rates": {"25 °C": {"log10_prefactor_per_s": 14.0, "log10_rate_once_there_per_s": -2.1, "log10_rate_at_1_bar_per_s": -2.1, "its_range_over_the_methods": [-2.7, -1.9], "free_energy_of_reaction_eV": -0.39}, "400 °C": {"log10_prefactor_per_s": 13.3, "log10_rate_once_there_per_s": 6.1, "log10_rate_at_1_bar_per_s": 4.5, "its_range_over_the_methods": [3.3, 4.5], "free_energy_of_reaction_eV": 0.21}, "900 °C": {"log10_prefactor_per_s": 13.1, "log10_rate_once_there_per_s": 9.0, "log10_rate_at_1_bar_per_s": 5.1, "its_range_over_the_methods": [4.4, 5.1], "free_energy_of_reaction_eV": 1.0}}}}, {"cell": 1, "atoms_M_and_X": [43, 98], "chosen_for": "being typical", "outcome": "The path has 2 saddles. The barrier counts from another minimum of the molecule's, which lies 0.43 eV under the path's start. That minimum was found close by in another search, which may not be among these runs.", "over_the_free_gas_and_the_bare_film_eV": {"before the top": {"r²SCAN+rVV10": -0.54, "r²SCAN": -0.36, "rev-vdW-DF2": -0.42, "PBE0-D3(BJ)": -0.44}, "top": {"r²SCAN+rVV10": 0.84, "r²SCAN": 1.01, "rev-vdW-DF2": 0.87, "PBE0-D3(BJ)": 0.98}, "products": {"r²SCAN+rVV10": 0.22, "r²SCAN": 0.36, "rev-vdW-DF2": 0.44, "PBE0-D3(BJ)": 0.29}}, "barrier_eV": {"r²SCAN+rVV10": 1.38, "r²SCAN": 1.37, "rev-vdW-DF2": 1.29, "PBE0-D3(BJ)": 1.41}, "r²SCAN+rVV10": {"zero-point_energies_to_add_eV": {"before the top": 0.03, "top": -0.01, "products": 0.1}, "top's_imaginary_wavenumber_with_the_rest_of_the_film_held_per_cm": 148, "each_step's_start,_saddle_and_end_over_the_path's_start,_at_the_search's_settings,_eV": [[0.0, 0.69, 0.5], [0.5, 0.92, 0.34]], "bare_film": {"M's_neighbours_Å": "C 1.88, C 1.93, C 1.94, C 1.97", "X's_neighbours_Å": "H 1.11, Si 1.88, Si 1.88, Si 1.94", "angles_at_X_from_M_degrees": [92, 113, 137], "distances_Å": {"M–X": 1.88}, "Bader_charges": {"M": 2.69, "X": -2.15}, "gap_at_Γ_eV": {"r²SCAN+rVV10": 3.15, "PBE0-D3(BJ)": 4.64}}, "before the top": {"distances_Å": {"M–X": 1.88, "M–Y": 4.11, "Y–H": 1.06, "X–H": 4.34}, "Bader_charges": {"M": 2.68, "X": -2.15, "Y": -0.8, "H": 0.66}, "Y's_neighbours_Å": "H 1.06", "gap_at_Γ_eV": {"r²SCAN+rVV10": 3.17, "PBE0-D3(BJ)": 4.66}}, "top": {"distances_Å": {"M–X": 2.05, "M–Y": 2.17, "Y–H": 1.47, "X–H": 1.17}, "Bader_charges": {"M": 2.69, "X": -1.92, "Y": -0.83, "H": 0.35}, "gap_at_Γ_eV": {"r²SCAN+rVV10": 3.09, "PBE0-D3(BJ)": 4.58}}, "products": {"distances_Å": {"M–X": 2.47, "M–Y": 1.66, "Y–H": 1.99, "X–H": 1.09}, "Bader_charges": {"M": 2.77, "X": -1.42, "Y": -0.89, "H": 0.11}, "Y's_neighbours_Å": "Si 1.66", "gap_at_Γ_eV": {"r²SCAN+rVV10": 3.09, "PBE0-D3(BJ)": 4.58}}, "rates": {"25 °C": {"log10_prefactor_per_s": 13.0, "log10_rate_once_there_per_s": -10.3, "log10_rate_at_1_bar_per_s": -10.3, "its_range_over_the_methods": [-11.2, -9.2], "free_energy_of_reaction_eV": 0.74}, "400 °C": {"log10_prefactor_per_s": 12.8, "log10_rate_once_there_per_s": 2.4, "log10_rate_at_1_bar_per_s": -0.7, "its_range_over_the_methods": [-1.9, -0.7], "free_energy_of_reaction_eV": 1.32}, "900 °C": {"log10_prefactor_per_s": 12.7, "log10_rate_once_there_per_s": 6.8, "log10_rate_at_1_bar_per_s": 2.0, "its_range_over_the_methods": [1.3, 2.0], "free_energy_of_reaction_eV": 2.07}}}}, {"cell": 2, "atoms_M_and_X": [6, 100], "chosen_for": "being typical", "outcome": "The path has one saddle. The barrier counts from another minimum of the molecule's, which lies 0.28 eV under the path's start.", "over_the_free_gas_and_the_bare_film_eV": {"before the top": {"r²SCAN+rVV10": -0.6, "r²SCAN": -0.45, "rev-vdW-DF2": -0.55, "PBE0-D3(BJ)": -0.55}, "top": {"r²SCAN+rVV10": 1.31, "r²SCAN": 1.49, "rev-vdW-DF2": 1.41, "PBE0-D3(BJ)": 1.47}, "products": {"r²SCAN+rVV10": 0.43, "r²SCAN": 0.59, "rev-vdW-DF2": 0.66, "PBE0-D3(BJ)": 0.5}}, "barrier_eV": {"r²SCAN+rVV10": 1.92, "r²SCAN": 1.94, "rev-vdW-DF2": 1.96, "PBE0-D3(BJ)": 2.02}, "r²SCAN+rVV10": {"zero-point_energies_to_add_eV": {"before the top": 0.06, "top": -0.01, "products": 0.14}, "top's_imaginary_wavenumber_with_the_rest_of_the_film_held_per_cm": 268, "bare_film": {"M's_neighbours_Å": "N 1.73, N 1.82, C 1.91, C 1.93", "X's_neighbours_Å": "H 1.10, Si 1.88, Si 1.90, Si 1.91", "angles_at_X_from_M_degrees": [97, 112, 127], "distances_Å": {"M–X": 1.91}, "Bader_charges": {"M": 2.9, "X": -2.11}, "gap_at_Γ_eV": {"r²SCAN+rVV10": 3.06, "PBE0-D3(BJ)": 4.65}}, "before the top": {"distances_Å": {"M–X": 1.9, "M–Y": 3.88, "Y–H": 0.99, "X–H": 3.54}, "Bader_charges": {"M": 2.89, "X": -2.12, "Y": -0.8, "H": 0.71}, "Y's_neighbours_Å": "H 0.99", "gap_at_Γ_eV": {"r²SCAN+rVV10": 3.1, "PBE0-D3(BJ)": 4.67}}, "top": {"distances_Å": {"M–X": 2.14, "M–Y": 2.05, "Y–H": 1.36, "X–H": 1.17}, "Bader_charges": {"M": 2.92, "X": -1.92, "Y": -0.82, "H": 0.38}, "gap_at_Γ_eV": {"r²SCAN+rVV10": 2.92, "PBE0-D3(BJ)": 4.51}}, "products": {"distances_Å": {"M–X": 2.96, "M–Y": 1.65, "Y–H": 2.2, "X–H": 1.09}, "Bader_charges": {"M": 2.99, "X": -1.32, "Y": -0.87, "H": -0.08}, "Y's_neighbours_Å": "Si 1.65", "gap_at_Γ_eV": {"r²SCAN+rVV10": 2.89, "PBE0-D3(BJ)": 4.47}}, "atoms_about_M_at_the_top_Å": "Si(M) 0.00 0.00 0.00; N 0.45 -1.60 0.45; N 0.51 1.45 0.89; H(H) 1.01 -0.14 -1.58; C -1.91 -0.18 0.49; F(Y) 1.95 0.04 -0.61; C(X) 0.03 0.18 -2.13; H -1.01 -0.15 -2.06; H -0.28 -2.09 0.96; H -2.00 -1.29 0.40; Si 0.91 0.98 2.52; N -0.28 -0.30 2.86; Si -0.32 2.90 0.42; Si 1.90 -2.50 0.31; Si 0.10 2.01 -2.55; H -2.52 -0.91 -2.17; Si 0.69 -1.14 -3.42; H -2.59 0.83 -2.58; N 3.30 -1.57 0.85; N 2.39 -0.94 -3.18; H 4.26 0.67 -0.40; Si 4.50 -0.77 -0.17; N -0.40 2.00 -4.20", "rates": {"25 °C": {"log10_prefactor_per_s": 13.6, "log10_rate_once_there_per_s": -18.8, "log10_rate_at_1_bar_per_s": -18.8, "its_range_over_the_methods": [-20.6, -18.8], "free_energy_of_reaction_eV": 0.99}, "400 °C": {"log10_prefactor_per_s": 13.0, "log10_rate_once_there_per_s": -1.3, "log10_rate_at_1_bar_per_s": -4.2, "its_range_over_the_methods": [-5.5, -4.2], "free_energy_of_reaction_eV": 1.6}, "900 °C": {"log10_prefactor_per_s": 12.8, "log10_rate_once_there_per_s": 4.6, "log10_rate_at_1_bar_per_s": 0.1, "its_range_over_the_methods": [-0.7, 0.1], "free_energy_of_reaction_eV": 2.38}}}}, {"cell": 2, "atoms_M_and_X": [11, 83], "chosen_for": "a low top", "outcome": "The path has one saddle. The barrier counts from another minimum of the molecule's, which lies 0.07 eV under the path's start. That minimum was found close by in another search, which may not be among these runs.", "over_the_free_gas_and_the_bare_film_eV": {"before the top": {"r²SCAN+rVV10": -0.2, "r²SCAN": -0.01, "rev-vdW-DF2": -0.09, "PBE0-D3(BJ)": -0.09}, "top": {"r²SCAN+rVV10": 0.16, "r²SCAN": 0.34, "rev-vdW-DF2": 0.27, "PBE0-D3(BJ)": 0.3}, "products": {"r²SCAN+rVV10": -1.7, "r²SCAN": -1.58, "rev-vdW-DF2": -1.28, "PBE0-D3(BJ)": -1.75}}, "barrier_eV": {"r²SCAN+rVV10": 0.36, "r²SCAN": 0.35, "rev-vdW-DF2": 0.36, "PBE0-D3(BJ)": 0.39}, "r²SCAN+rVV10": {"zero-point_energies_to_add_eV": {"before the top": 0.06, "top": -0.06, "products": 0.14}, "top's_imaginary_wavenumber_with_the_rest_of_the_film_held_per_cm": 598, "bare_film": {"M's_neighbours_Å": "N 1.73, C 1.87, C 2.03, N 2.08", "X's_neighbours_Å": "Si 1.96, Si 1.99, Si 2.03, Si 2.12", "angles_at_X_from_M_degrees": [112, 121, 131], "distances_Å": {"M–X": 2.03}, "Bader_charges": {"M": 2.72, "X": -2.41}, "gap_at_Γ_eV": {"r²SCAN+rVV10": 3.06, "PBE0-D3(BJ)": 4.65}}, "before the top": {"distances_Å": {"M–X": 2.03, "M–Y": 2.7, "Y–H": 0.97, "X–H": 3.09}, "Bader_charges": {"M": 2.74, "X": -2.41, "Y": -0.78, "H": 0.69}, "Y's_neighbours_Å": "H 0.97", "gap_at_Γ_eV": {"r²SCAN+rVV10": 3.11, "PBE0-D3(BJ)": 4.71}}, "top": {"distances_Å": {"M–X": 2.23, "M–Y": 2.21, "Y–H": 1.16, "X–H": 1.38}, "Bader_charges": {"M": 2.78, "X": -2.33, "Y": -0.78, "H": 0.52}, "gap_at_Γ_eV": {"r²SCAN+rVV10": 3.04, "PBE0-D3(BJ)": 4.64}}, "products": {"distances_Å": {"M–X": 3.06, "M–Y": 1.64, "Y–H": 1.97, "X–H": 1.07}, "Bader_charges": {"M": 3.03, "X": -1.92, "Y": -0.88, "H": -0.07}, "Y's_neighbours_Å": "Si 1.64", "gap_at_Γ_eV": {"r²SCAN+rVV10": 3.26, "PBE0-D3(BJ)": 4.88}}, "atoms_about_M_at_the_top_Å": "Si(M) 0.00 0.00 0.00; N 0.18 -1.55 -0.75; C 1.51 1.05 0.18; N -0.91 0.71 -1.58; H(H) -1.08 0.56 1.62; F(Y) -1.17 1.56 1.04; C(X) -0.75 -0.73 1.97; Si -0.76 -1.20 -2.21; H -3.02 0.51 0.00; H -0.39 3.21 0.03; N -1.70 -2.99 0.51; Si -0.92 -2.68 2.04; Si 0.21 -0.32 3.67; H -0.34 2.42 3.00; Si -2.75 -1.14 2.58; H -1.64 0.80 3.70; H -3.82 1.55 1.86; N -0.91 0.73 4.40; H -2.03 2.55 3.35; C -2.09 -2.64 3.39", "rates": {"25 °C": {"log10_prefactor_per_s": 14.6, "log10_rate_once_there_per_s": 8.5, "log10_rate_at_1_bar_per_s": 4.1, "its_range_over_the_methods": [1.1, 4.1], "free_energy_of_reaction_eV": -1.13}, "400 °C": {"log10_prefactor_per_s": 13.6, "log10_rate_once_there_per_s": 10.8, "log10_rate_at_1_bar_per_s": 4.8, "its_range_over_the_methods": [3.5, 4.8], "free_energy_of_reaction_eV": -0.51}, "900 °C": {"log10_prefactor_per_s": 13.3, "log10_rate_once_there_per_s": 11.7, "log10_rate_at_1_bar_per_s": 5.3, "its_range_over_the_methods": [4.5, 5.3], "free_energy_of_reaction_eV": 0.29}}}}, {"cell": 3, "atoms_M_and_X": [26, 81], "chosen_for": "being typical", "outcome": "The path has one saddle. The barrier counts from another minimum of the molecule's, which lies 0.12 eV under the path's start. That minimum was found close by in another search, which may not be among these runs.", "over_the_free_gas_and_the_bare_film_eV": {"top": {"r²SCAN+rVV10": 0.78, "r²SCAN": 0.95, "rev-vdW-DF2": 0.87, "PBE0-D3(BJ)": 0.93}, "products": {"r²SCAN+rVV10": -0.46, "r²SCAN": -0.29, "rev-vdW-DF2": -0.24, "PBE0-D3(BJ)": -0.31}}, "r²SCAN+rVV10": {"zero-point_energies_to_add_eV": {"before the top": 0.07, "top": -0.02, "products": 0.13}, "top's_imaginary_wavenumber_with_the_rest_of_the_film_held_per_cm": 251, "bare_film": {"M's_neighbours_Å": "N 1.81, C 1.91, N 1.94, C 1.94", "X's_neighbours_Å": "Si 1.89, Si 1.90, Si 1.91, Si 1.95", "angles_at_X_from_M_degrees": [98, 118, 137], "distances_Å": {"M–X": 1.91}, "Bader_charges": {"M": 2.79, "X": -2.7}, "gap_at_Γ_eV": {"r²SCAN+rVV10": 1.75, "PBE0-D3(BJ)": 3.19}}, "before the top": {"distances_Å": {"M–X": 1.89, "M–Y": 2.73, "Y–H": 0.98, "X–H": 3.02}, "Bader_charges": {"M": 2.79, "X": -2.71, "Y": -0.81, "H": 0.73}, "Y's_neighbours_Å": "H 0.98", "gap_at_Γ_eV": {"r²SCAN+rVV10": 1.66, "PBE0-D3(BJ)": 3.08}}, "top": {"distances_Å": {"M–X": 2.06, "M–Y": 2.04, "Y–H": 1.26, "X–H": 1.23}, "Bader_charges": {"M": 2.84, "X": -2.54, "Y": -0.8, "H": 0.44}, "gap_at_Γ_eV": {"r²SCAN+rVV10": 1.66, "PBE0-D3(BJ)": 3.09}}, "products": {"distances_Å": {"M–X": 3.01, "M–Y": 1.65, "Y–H": 2.07, "X–H": 1.08}, "Bader_charges": {"M": 2.95, "X": -2.07, "Y": -0.88, "H": -0.01}, "Y's_neighbours_Å": "Si 1.65", "other_bonds_changed": {"made": {"Si(M)–N": 1}}, "gap_at_Γ_eV": {"r²SCAN+rVV10": 1.91, "PBE0-D3(BJ)": 3.35}}, "rates": {"25 °C": {"log10_prefactor_per_s": 13.9, "its_range_over_the_methods": [-10.1, -7.3], "free_energy_of_reaction_eV": 0.1}, "400 °C": {"log10_prefactor_per_s": 13.1, "log10_rate_at_1_bar_per_s": -0.3, "its_range_over_the_methods": [-1.6, -0.3], "free_energy_of_reaction_eV": 0.71}, "900 °C": {"log10_prefactor_per_s": 12.9, "log10_rate_at_1_bar_per_s": 2.2, "its_range_over_the_methods": [1.5, 2.2], "free_energy_of_reaction_eV": 1.51}}}}, {"cell": 3, "atoms_M_and_X": [33, 100], "chosen_for": "low products", "outcome": "The path has one saddle.", "over_the_free_gas_and_the_bare_film_eV": {"before the top": {"r²SCAN+rVV10": -0.68, "r²SCAN": -0.53, "rev-vdW-DF2": -0.62, "PBE0-D3(BJ)": -0.58}, "top": {"r²SCAN+rVV10": 0.64, "r²SCAN": 0.82, "rev-vdW-DF2": 0.75, "PBE0-D3(BJ)": 0.82}, "products": {"r²SCAN+rVV10": -2.38, "r²SCAN": -2.21, "rev-vdW-DF2": -2.1, "PBE0-D3(BJ)": -2.17}}, "barrier_eV": {"r²SCAN": 1.36, "rev-vdW-DF2": 1.37, "PBE0-D3(BJ)": 1.4}, "r²SCAN+rVV10": {"zero-point_energies_to_add_eV": {"before the top": 0.05, "top": -0.04, "products": 0.15}, "top's_imaginary_wavenumber_with_the_rest_of_the_film_held_per_cm": 483, "bare_film": {"M's_neighbours_Å": "N 1.65, N 1.71, C 1.85, C 1.91", "X's_neighbours_Å": "H 1.09, Si 1.83, Si 1.91, Si 1.93", "angles_at_X_from_M_degrees": [84, 114, 122], "distances_Å": {"M–X": 1.91}, "Bader_charges": {"M": 2.94, "X": -2.09}, "gap_at_Γ_eV": {"r²SCAN+rVV10": 1.75, "PBE0-D3(BJ)": 3.19}}, "before the top": {"distances_Å": {"M–X": 1.91, "M–Y": 4.31, "Y–H": 1.02, "X–H": 3.05}, "Bader_charges": {"M": 2.93, "X": -2.07, "Y": -0.8, "H": 0.69}, "Y's_neighbours_Å": "H 1.02", "gap_at_Γ_eV": {"r²SCAN+rVV10": 1.72, "PBE0-D3(BJ)": 3.16}}, "top": {"distances_Å": {"M–X": 2.13, "M–Y": 2.2, "Y–H": 1.14, "X–H": 1.36}, "Bader_charges": {"M": 2.97, "X": -1.98, "Y": -0.79, "H": 0.52}, "gap_at_Γ_eV": {"r²SCAN+rVV10": 1.74, "PBE0-D3(BJ)": 3.17}}, "products": {"distances_Å": {"M–X": 3.23, "M–Y": 1.63, "Y–H": 2.06, "X–H": 1.08}, "Bader_charges": {"M": 3.1, "X": -1.41, "Y": -0.88, "H": -0.01}, "Y's_neighbours_Å": "Si 1.63", "gap_at_Γ_eV": {"r²SCAN+rVV10": 1.89, "PBE0-D3(BJ)": 3.29}}, "rates": {"25 °C": {"log10_prefactor_per_s": 13.9, "log10_rate_once_there_per_s": -8.5, "log10_rate_at_1_bar_per_s": -8.5, "its_range_over_the_methods": [-9.8, -8.5], "free_energy_of_reaction_eV": -1.81}, "400 °C": {"log10_prefactor_per_s": 13.2, "log10_rate_once_there_per_s": 3.2, "log10_rate_at_1_bar_per_s": 1.0, "its_range_over_the_methods": [-0.4, 1.0], "free_energy_of_reaction_eV": -1.2}, "900 °C": {"log10_prefactor_per_s": 13.0, "log10_rate_once_there_per_s": 7.3, "log10_rate_at_1_bar_per_s": 3.0, "its_range_over_the_methods": [2.2, 3.0], "free_energy_of_reaction_eV": -0.41}}}}], "run_times": ["r²SCAN+rVV10 relaxation of the film alone, in VASP, 3 runs (132 atoms): 229 to 285 s each on 16 vCPUs (AMD EPYC).", "a search for the reaction's paths with the learned potential PET-MAD and D3(BJ), 3 runs (134 atoms): 4,615 to 6,170 s each on 8 vCPUs (Intel Xeon).", "r²SCAN+rVV10 search for the saddle and its two sides, in VASP, with the learned potential PET-MAD choosing the steps, 6 runs (134 atoms): 1,072 to 3,127 s each on 16 vCPUs (AMD EPYC, Intel Xeon).", "r²SCAN+rVV10 relaxation of the products, in VASP, with the learned potential PET-MAD choosing the steps, 6 runs (134 atoms): 190 to 285 s each on 16 vCPUs (AMD EPYC, Intel Xeon).", "single points in r²SCAN+rVV10, then rev-vdW-DF2, then r²SCAN, then PBE0-D3(BJ), in VASP, 22 runs (2 to 134 atoms): 238 to 1,674 s each on 16 vCPUs (AMD EPYC, Intel Xeon).", "r²SCAN+rVV10 vibrations of the reacting atoms, by finite differences, in VASP, 24 runs (132 to 134 atoms): 607 to 2,224 s each on 16 vCPUs (AMD EPYC, Intel Xeon).", "r²SCAN+rVV10 single points with no spin, opposed spins and as a triplet, in VASP, 12 runs (134 atoms): 443 to 813 s each on 16 vCPUs (AMD EPYC, Intel Xeon).", "r²SCAN+rVV10 relaxation of the film once the gas is taken out, in VASP, with the learned potential PET-MAD choosing the steps, 6 runs (132 atoms): 165 to 526 s each on 16 vCPUs (AMD EPYC).", "r²SCAN+rVV10 relaxation and vibrations of the free gas, in VASP (2 atoms): 341 s on 16 vCPUs (Intel Xeon)."]}